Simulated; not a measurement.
{"formula": "CsAgPdF6", "space_group": "P312", "property": "refractive index and optical absorption", "method": {"name": "r²SCAN by independent particles, moved to HSE06's gap, without excitons, local fields, phonons or spin–orbit coupling", "program": "dft", "known_error": "In our tests on 54 crystals with direct gaps over 1.2 eV, it missed the refractive index measured below the gap by 3% on average, while Abbe numbers were about a quarter too high, and absorption near the edge was often only half the measured."}, "notes": ["If this gap lies between the filled and the empty d levels of Pd, excitations within that shell can absorb light far below it.", "The onsets share the error of HSE06's gap. We have no test on such crystals, and in our tests on nine compounds of Pd, Pt or Ir without moments, none an oxide, fluoride or chloride, HSE06 missed the measured gap by 0.3 eV on average, either way.", "Coordinates of k are in the reciprocal axes of the conventional cell.", "The remaining notes are on the crystal's structure and ground state.", "r²SCAN puts Cu's and Ag's filled d levels too high, so such a compound's gap is typically 1 to 2 eV too narrow, and can close."], "caution": "Some of these results are doubtful; see the notes after them.", "structure": {"cell": {"a": 5.978, "c": 6.052}, "sites": [["Cs", "1a", 0, 0, 0], ["Ag", "1d", "1/3", "2/3", 0.5], ["Pd", "1f", "2/3", "1/3", 0.5], ["F", "6l", 0.4051, 0.0618, 0.678]], "relaxed_in": "r²SCAN", "starting_structure": "a calculated one from the Alexandria database"}, "values": {"refractive_index_at_long_wavelengths": 1.64, "electronic_permittivity": 2.68, "refractive_index_at_589_nm": 1.71, "refractive_index_at_589_nm_by_polarisation": {"across c": 1.78, "along c": 1.58}, "birefringence_at_long_wavelengths": 0.113, "birefringence_at_589_nm": 0.191, "abbe_number": 6.7, "onset_of_direct_absorption_at_1_per_μm_eV": 3.01, "onset_above_band_gap_eV": 0.03, "onset_of_direct_absorption_at_10_per_μm_eV": 3.04, "direct_absorption_at_589_nm_per_μm": 0, "efficiency_of_an_ideal_solar_cell_0.5_μm_thick_by_direct_absorption_percent": 2.8}, "ground_state": {"method": "r²SCAN", "program": "dft", "energy_above_hull_meV_per_atom": 39, "magnetic_order": "none"}, "notes_on_the_results": {"notes": ["Every transition is moved up by 1.40 eV, which makes the least direct gap 3.01 eV, as in HSE06. The band gap in HSE06 is 2.98 eV, and without phonons nothing is absorbed between the two.", "The transition across r²SCAN's least direct gap, at a point near k = (0.66, −0.33, 0.03), is weak: its Kane energy 2|p|²/m is 0.11 eV, as a mean over polarisations (0.16 across c and 0.00 along c). That is summed over the 2 transitions within about 0.03 eV of the lowest. No transition at that point up to 3.0 eV higher has a mean Kane energy of 1 eV. But absorption is strong just above that gap, so the transition across the least direct gap doesn't describe the edge.", "The polarisations' onsets lie close together: their spread, from where one reaches 1 per μm to where all do, is 0.06 eV.", "Up to 10 eV, the mean ε₂, smoothed by 0.1 eV, has 5 peaks, of which the lowest in energy and the most prominent are 3.7 at 3.1 eV, 0.50 at 3.8 eV, 4.4 at 6.2 eV and 9.2 at 7.4 eV.", "Sunlight (AM1.5G) offers 2.0 mA/cm² above the band gap of 2.98 eV, of which a film 500 nm thick on a mirror, with no reflection at its front, absorbs 1.2. With only the radiative loss of a perfect absorber with that gap, a film's efficiency would be 2.8%.", "Spin–orbit coupling, which is left out, narrows the band gap by 0.09 eV, and may move the onsets by as much."]}, "run_times": {"this_property": ["HSE06 single point with band energies (9 atoms, 4×4×4 k-mesh, bands at 3 k-points): 30 s on 16 vCPUs (Intel Xeon).", "r²SCAN single point with independent-particle optics (9 atoms, 5×5×5 k-mesh, 86 bands, k·p interpolation between the k-points): 32 s on 4 vCPUs (Intel Xeon).", "r²SCAN single point with independent-particle optics (9 atoms, 5×5×5 k-mesh, 1 k-point for the optics, 21 empty bands): 15 s on 4 vCPUs (Intel Xeon).", "Together these used 11 vCPU-minutes."]}}